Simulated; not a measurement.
{"formula": "Ba2MgP2", "space_group": "Ibam", "property": "Seebeck coefficient against doping and temperature", "of": {"carriers": "holes"}, "method": {"name": "Boltzmann equation at a constant relaxation time, on r²SCAN's bands with spin–orbit coupling and without rVV10", "program": "The DFT code and BoltzTraP2 26.3.1", "known_error": "In our tests on 18 doped crystals with gaps under 1 eV in r²SCAN, it missed 76 measured coefficients by 24 μV/K in the median, and nine in ten by under 100."}, "notes": ["BoltzTraP2 interpolated the bands from 125 k-points that symmetry leaves distinct, and misses further points near the edges by about 2 meV.", "Each mass is that of one parabolic band with as many holes and the same conductivity or Seebeck coefficient. Those are of the holes alone, and count the undoped crystal's own among them.", "The values without an axis are for grains of all orientations side by side.", "While one sign of carrier conducts, the coefficient depends on how the relaxation time changes with energy, and not on its length. The second set of values has scattering in proportion to the density of states, which in doped crystals missed measurements by more, nearly always falling short, and sometimes had the wrong sign.", "Doping only moves the Fermi level in the static crystal's bands, which is crude at 10²¹ per cm³. Phonon drag and polarons are left out, and whether the crystal can be so doped or so heated isn't calculated."], "caution": "Some of these results are doubtful; see the notes after them.", "values": {"net_doping_per_cm3": [1e+18, 1e+19, 1e+20, 1e+21], "seebeck_coefficient_microvolt_per_K": {"300 K": [414, 228, 121, 61], "600 K": [583, 389, 226, 108], "900 K": [568, 484, 298, 141]}, "seebeck_coefficient_with_scattering_by_density_of_states_microvolt_per_K": {"300 K": [344, 157, 11, 4], "600 K": [453, 258, 85, 10], "900 K": [322, 338, 154, 28]}, "seebeck_coefficient_by_axis_microvolt_per_K": {"a": {"300 K": [411, 224, 114, 80], "600 K": [579, 386, 226, 120], "900 K": [532, 488, 304, 150]}, "b": {"300 K": [411, 222, 92, 64], "600 K": [552, 358, 194, 110], "900 K": [553, 459, 277, 139]}, "c": {"300 K": [418, 234, 144, 56], "600 K": [603, 410, 244, 104], "900 K": [585, 496, 308, 140]}}, "conductivity_over_relaxation_time_1e18_per_ohm_m_s": {"300 K": [0.058, 0.56, 4.6, 30], "600 K": [0.043, 0.43, 3.8, 27], "900 K": [0.036, 0.32, 3.0, 23]}, "conductivity_over_relaxation_time_by_axis_1e18_per_ohm_m_s": {"a": {"300 K": [0.025, 0.24, 1.9, 12], "600 K": [0.018, 0.18, 1.6, 11], "900 K": [0.015, 0.13, 1.3, 10]}, "b": {"300 K": [0.068, 0.66, 5.0, 20], "600 K": [0.044, 0.43, 3.6, 20], "900 K": [0.032, 0.28, 2.6, 18]}, "c": {"300 K": [0.08, 0.78, 7.0, 57], "600 K": [0.067, 0.67, 6.3, 50], "900 K": [0.061, 0.54, 5.2, 42]}}, "undoped_seebeck_coefficient_microvolt_per_K": {"600 K": -152, "900 K": -150}, "undoped_seebeck_coefficient_with_scattering_by_density_of_states_microvolt_per_K": {"600 K": -399, "900 K": -372}, "undoped_seebeck_coefficient_by_axis_microvolt_per_K": {"a": {"600 K": -276, "900 K": -268}, "b": {"600 K": 0, "900 K": -140}, "c": {"600 K": -192, "900 K": -118}}, "undoped_conductivity_over_relaxation_time_1e18_per_ohm_m_s": {"600 K": 0.00049, "900 K": 0.02}, "undoped_conductivity_over_relaxation_time_by_axis_1e18_per_ohm_m_s": {"a": {"600 K": 0.00024, "900 K": 0.01}, "b": {"600 K": 0.00041, "900 K": 0.016}, "c": {"600 K": 0.00082, "900 K": 0.032}}, "undoped_carriers_of_each_sign_per_cm3": {"600 K": 4500000000000000.0, "900 K": 2.2e+17}, "fermi_level_below_the_valence_band_top_eV": {"300 K": [-0.06, 0.01, 0.12, 0.27], "600 K": [-0.19, -0.07, 0.06, 0.25], "900 K": [-0.38, -0.2, -0.01, 0.21]}, "conductivity_mass_in_electron_masses": {"300 K": [0.49, 0.5, 0.61, 0.95], "600 K": [0.65, 0.66, 0.74, 1.0], "900 K": [0.88, 0.89, 0.93, 1.2]}, "seebeck_mass_in_electron_masses": {"300 K": [0.54, 0.56, 0.98, 2.1], "600 K": [1.0, 1.0, 1.3, 2.0], "900 K": [1.4, 1.4, 1.6, 1.9]}, "highest_power_factor_over_relaxation_time_1e10_W_per_m_K2_s": {"300 K": 11, "600 K": 32, "900 K": 47}, "doping_at_that_power_factor_per_cm3": {"300 K": 1e+21, "600 K": 7e+20, "900 K": 8e+20}, "seebeck_coefficient_at_that_power_factor_microvolt_per_K": {"300 K": 61, "600 K": 122, "900 K": 156}, "with_a_coefficient_of_at_least_100_microvolt_per_K": {"highest_power_factor_over_relaxation_time_1e10_W_per_m_K2_s": {"300 K": 10}, "doping_at_that_power_factor_per_cm3": {"300 K": 3e+20}, "seebeck_coefficient_at_that_power_factor_microvolt_per_K": {"300 K": 101}}, "gap_of_these_bands_eV": 0.91}, "structure": {"cell": {"a": 7.023, "b": 13.079, "c": 6.462}, "sites": [["Ba", "8j", 0.1725, 0.3564, 0], ["Mg", "4a", 0, 0, 0.25], ["P", "8j", 0.2095, 0.1078, 0]], "relaxed_in": "r²SCAN+rVV10", "starting_structure": "a calculated one from the Alexandria database"}, "ground_state": {"method": "r²SCAN+rVV10", "program": "dft", "energy_above_hull_meV_per_atom": 0, "magnetic_order": "none"}, "notes_on_the_results": {"notes": ["The undoped crystal's own electrons and holes change the coefficient by 10 μV/K or more up to 10¹⁸ per cm³ at 900 K, and the second set's often at heavier doping and lower temperature too. Those values hang on the gap, and on giving electrons and holes the same relaxation time. r²SCAN usually makes a gap too narrow. HSE06 gives these bands a gap of 1.27 eV.", "The bands have a gap of 0.91 eV, against a gap of 0.91 eV without spin–orbit coupling.", "Within 0.3 eV of their top, the valence bands have maxima at the zone-boundary point k = (0, 1, 0) (one valley), at the zone-boundary point k = (0.5, 0.5, 0) (one valley, 0.15 eV lower), at a point near k = (0.32, 0.9, 0) (2 valleys, 0.25 eV lower), at a point near k = (0.33, 0, 0) (2 valleys, 0.27 eV lower) and further off at other points. Here k is in the reciprocal axes of the conventional cell. Valleys with a barrier of under 15 meV between them count as one.", "The undoped values hang on the gap, and the coefficient above all on the assumption that electrons and holes have the same relaxation time. At 600 K they hold only for a perfect crystal, since a real one's defects can outnumber so few carriers. At 300 K the gap is too wide for the sums to give them.", "The highest power factor is sought among the dopings of 10¹⁷ to 10²¹ per cm³ that give the coefficient the carriers' own sign, and leave the Fermi level within 0.5 eV of the gap. At 300 K it is still rising at one of those limits. At 300 K its coefficient is under 100 μV/K in size, so the carriers' own conduction of heat would leave a poor thermoelectric.", "The remaining notes are on the crystal's structure and ground state.", "At its size, the gap in r²SCAN+rVV10 is typically 20 to 40% too narrow, by our tests, and can be under half the real one."]}, "run_times": {"this_property": ["r²SCAN single point, 2 runs (10 atoms): 11 s (32 k-points) and 20 s (128 k-points) on 4 vCPUs (Intel Xeon).", "r²SCAN single point with band energies (10 atoms, 75 k-points, bands at 95 k-points): 5 s on 16 vCPUs (AMD EPYC).", "r²SCAN single point with band energies (10 atoms, 75 k-points, bands at 4 k-points): 15 s on 4 vCPUs (Intel Xeon).", "r²SCAN+SOC single point with band energies, 3 runs (10 atoms, 72 k-points): from 12 s (bands at 30 k-points) to 15 s (bands at 85 k-points) on 16 vCPUs (AMD EPYC), summing to 41 s.", "BoltzTraP2, band interpolation and Boltzmann transport (10 atoms, 10 bands, 125 irreducible k-points): 3 s on 4 vCPUs (Intel Xeon).", "BoltzTraP2, band interpolation and search for valleys (10 atoms, 10 bands, 125 irreducible k-points): 2 s on 4 vCPUs (Intel Xeon).", "Together these used 16 vCPU-minutes."]}}